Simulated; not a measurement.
{"formula": "BaAg2CuF6", "space_group": "P2_1/c", "property": "effective masses", "method": {"name": "r²SCAN without spin–orbit coupling or phonons, as the bare bands' conductivity masses, averaged over each edge's carriers at 300 K", "program": "The DFT code and BoltzTraP2 26.3.1"}, "notes": ["A carrier's mass is the harmonic mean over directions.", "The distance to the next band is the least at one k-point, among the states within 0.1 eV of the edge.", "A density-of-states mass is that of one band with both spins which would hold as many carriers.", "The moments are held in their order, which a real crystal may have lost at 300 K. Another order, even of nearly the same energy, can halve or double a heavy mass.", "Values are capped at 50 mₑ. A heavier mass is only rough, and the interpolation's noise can make it far too light.", "Coordinates of k are in the reciprocal axes of the conventional cell.", "The remaining notes are on the crystal's structure and ground state.", "r²SCAN can choose the wrong magnetic order, or give one to a crystal that really has none."], "caution": "Some of these results are doubtful; see the notes after them.", "values": {"electron_mass_mₑ": 10, "electron_masses_by_direction_mₑ": {"along b": 6.7, "along a": 7.5, "normal to the ab plane": "over 50"}, "electron_density_of_states_mass_mₑ": 9.1, "effective_density_of_conduction_states_at_300_K_per_cm3": 6.9e+20, "conduction_bottom_at": "zone-boundary point k = (0.5, 0.5, −0.5)", "distance_to_the_next_conduction_band_of_its_spin_eV": 0.0, "distance_to_the_conduction_bottom_of_the_other_spin_eV": 0.76, "hole_mass_mₑ": 6.8, "hole_masses_by_direction_mₑ": {"along b": 3.0, "at 6° from a": 13, "at 6° from the normal to the ab plane": 26}, "hole_density_of_states_mass_mₑ": 4.9, "effective_density_of_valence_states_at_300_K_per_cm3": 2.7e+20, "valence_top_at": "zone-boundary point k = (0.5, 0, 0)", "distance_to_the_next_valence_band_of_its_spin_eV": 0.0, "distance_to_the_valence_top_of_the_other_spin_eV": 0.04}, "structure": {"cell": {"a": 6.012, "b": 5.912, "c": 9.976, "beta": 118.35}, "sites": [["Ag", "4e", 0.2866, 0.044, 0.7638], ["Ba", "2a", 0, 0, 0], ["Cu", "2d", 0.5, 0, 0.5], ["F", "4e", 0.1071, 0.1115, 0.278], ["F", "4e", 0.3354, 0.6885, 0.0787], ["F", "4e", 0.4197, 0.242, 0.0867]], "relaxed_in": "r²SCAN", "starting_structure": "a calculated one from the Alexandria database"}, "ground_state": {"method": "r²SCAN", "program": "dft", "energy_above_hull_meV_per_atom": 81, "magnetic_order": "ferromagnetic", "kind_of_order_is_decided_in_this_method": false}, "notes_on_the_results": {"notes": ["Electrons, whose edge lies at the zone-boundary point k = (0.5, 0.5, −0.5): 6.72 mₑ along b, 7.53 along a and 220 normal to the ab plane, with a harmonic mean of 10.5. Their density-of-states mass, that of one band with both spins which would hold as many carriers as all their valleys do, is 9.13 mₑ. Two bands of one spin meet at the edge, to within 5 meV. The other spin's edge lies about 0.76 eV higher.", "HSE06 puts the conduction bottom at Γ, so the electrons' masses may differ from these.", "The gap of these bands, 1.48 eV, is well under HSE06's, 3.66, but HSE06 can overstate the gaps of such compounds, so either may be the nearer.", "The remaining notes are on the crystal's structure and ground state.", "The magnetic order is undecided, since the lowest states are too close to rank with confidence.", "The gap depends on the order: in r²SCAN and on the same k-points, another state, with opposed spins and no net moment, has a gap that is 0.08 eV wider.", "Without a U, the gap in r²SCAN of a compound with moments on an open d shell can be several times too narrow."], "on_the_method": {"known_error": "We have no test on magnets or on bands as narrow as its electrons' and holes', whose masses depend strongly on the functional, and whose real carriers often hop as small polarons."}}, "run_times": {"this_property": ["r²SCAN single point with band energies, 6 runs (20 atoms, 144 k-points, spin-polarised): from 18 s (bands at 5 k-points) to 70 s (bands at 320 k-points) on 16 vCPUs (AMD EPYC), summing to 4.4 min.", "BoltzTraP2, band interpolation and Boltzmann transport (20 atoms, 12 bands, 307 irreducible k-points): 5 s on 4 vCPUs (AMD EPYC).", "Together these used 71 vCPU-minutes."]}}